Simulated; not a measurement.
{"formula": "Al12Si", "space_group": "Im-3", "property": "Bader charges", "method": {"name": "r²SCAN, with Bader's analysis of the density", "program": "our DFT code", "known_error": "In our tests on over 100 crystals, our DFT code's and VASP's mean charges of an element differed by 0.01 e in the median, and by about 0.3 e at most, in perchlorates, where our DFT code's match a calculation with all the electrons."}, "notes": ["A Bader charge is not an oxidation state: in a salt it's usually smaller, and in an alloy it also counts how the atoms share the space.", "Our own script averages the atoms' charges, and gives any maximum of the density on a bond between two like atoms of a non-metal or metalloid to those atoms.", "Electrons between the atoms, as in an electride, count as an atom's unless the density has a maximum there."], "structure": {"cell": {"a": 7.553}, "sites": [["Al", "24g", 0, 0.1865, 0.3074], ["Si", "2a", 0, 0, 0]], "relaxed_in": "r²SCAN", "starting_structure": "a calculated one from the Open Quantum Materials Database"}, "values": {"mean_charges_e": {"Al": 0.21, "Si": -2.51}, "mean_basin_volumes_Å3": {"Al": 15.9, "Si": 25.0}}, "ground_state": {"method": "r²SCAN", "program": "our DFT code", "energy_above_hull_meV_per_atom": 128, "magnetic_order": "none"}, "run_times": {"this_property": ["Our DFT code, r²SCAN single point with Bader charges (13 atoms, 8×8×8 k-mesh): 52 s on 4 vCPUs (AMD EPYC)."]}}